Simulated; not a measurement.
{"formula": "RbKVSe2S", "space_group": "C2/m", "property": "band gap", "method": {"name": "HSE06, without phonons or spin–orbit coupling, but for the values that name the coupling", "program": "dft", "known_error": "We have no test on such crystals, and in our tests on other compounds of early transition metals HSE06 was usually wider than the measured gap, mostly an edge of absorption, by 0.4 to 1.0 eV."}, "notes": ["HSE06's band edges were sought on its k-mesh, at points where the ground state's bands lie at or near their edges, and where its own levels pointed to a narrower gap. So a place that symmetry doesn't fix is usually taken from those bands, and is only rough.", "Coordinates of k are in the reciprocal axes of the conventional cell."], "values": {"band_gap_eV": 1.95, "gap_type": "indirect", "valence_top_at": "zone-boundary point k = (0.5, 0.5, −0.5)", "conduction_bottom_at": "Γ", "least_direct_gap_eV": 2.14, "least_direct_gap_at": "near k = (0, 0.43, 0.02)", "band_gap_with_spin_orbit_eV": 1.95}, "structure": {"cell": {"a": 13.487, "b": 6.935, "c": 9.78, "beta": 127.4}, "sites": [["Rb", "4i", 0.212, 0, 0.8233], ["K", "4i", 0.4159, 0, 0.6483], ["V", "4i", 0.1068, 0, 0.1656], ["Se", "4i", 0.1078, 0, 0.3986], ["Se", "4i", 0.3031, 0, 0.2393], ["S", "4g", 0, 0.2536, 0]], "relaxed_in": "r²SCAN+rVV10", "starting_structure": "a calculated one from the Open Quantum Materials Database"}, "ground_state": {"method": "r²SCAN+rVV10", "program": "dft", "energy_above_hull_meV_per_atom": 2, "band_gap_eV": 0.81, "magnetic_order": "none"}, "notes_on_the_results": {"notes": ["Spin–orbit coupling doesn't change the gap in r²SCAN on this structure, and so is taken not to change HSE06's.", "The remaining notes are on the crystal's structure and ground state.", "The crystal's relaxation began in space group P-1 with 12 atoms in the primitive cell, and ended within 0.03 Å of the higher symmetry of space group C2/m."]}, "run_times": {"this_property": ["HSE06 single point with band energies (12 atoms, 48 k-points, bands at 5 k-points): 46 s on 32 vCPUs (Intel Xeon).", "r²SCAN single point (12 atoms, 36 k-points): 10 s on 4 vCPUs (Intel Xeon).", "r²SCAN single point (12 atoms, 120 k-points): 16 s on 16 vCPUs (Intel Xeon).", "r²SCAN single point with band energies, 3 runs (12 atoms, 80 k-points): from 12 s (bands at 15 k-points) to 29 s (bands at 202 k-points) on 16 vCPUs (Intel Xeon), summing to 64 s.", "r²SCAN+SOC single point with band energies (12 atoms, 48 k-points, with a search for the band edges over many further k-points): 25 s on 16 vCPUs (Intel Xeon).", "Together these used 53 vCPU-minutes.", "Of these, the runs added for a study of the band edges with spin–orbit coupling (methods run: r²SCAN, r²SCAN+SOC) used 29 vCPU-minutes.", "A calculation may also rest on runs that weren't added for it."]}}